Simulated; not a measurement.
{"formula": "GaAlSb2", "space_group": "P-4m2", "property": "point defect", "of": {"defect": "Si on Al's site"}, "method": {"name": "HSE06 supercell at one k-point, with the atoms relaxed from where r²SCAN+rVV10 left them after a search in PBEsol, and corrected for its size", "program": "VASP 6.6.1, with our DFT code for the band gap and the permittivities, and pydefect 0.10.1 for the correction", "known_error": "Twenty donors' levels were 0.13 eV from measured ones on average, but the eight deeper than 0.1 eV were 0.3 off and the worst 1.2; those tests had no relaxation in the hybrid."}, "notes": ["Charges from +1 to −3 were calculated, in a supercell of 48 atoms whose images lie 11.5 Å apart. There, at one mean-value k-point, away from Γ, VASP relaxed 16 defect structures with PBEsol, and then, with r²SCAN+rVV10, the best at each charge that the defect held. A relaxation stops, often at its first step in the second functional, once it is predicted to gain under 4 meV more in the first or 8 meV in the second, and that gain is counted. One that runs out of steps may have up to 50 meV left. The size correction (after Kumagai and Oba) uses a static permittivity of 13.6.", "A DX centre isn't ruled out, since the search has missed that deep state of charge −1 in other such donors. Only the nearest neighbours are listed, so longer bonds may be left out.", "A shallow level's depth isn't the hybrid's own, since the model takes its mass and permittivity from the study in r²SCAN.", "The remaining notes are on the crystal's structure and ground state.", "Without spin–orbit coupling, a narrow gap in r²SCAN+rVV10 of a compound of Sb, Te, Hg or Tl can be too wide as well as too narrow.", "With spin–orbit coupling a gap in r²SCAN+rVV10 is usually too narrow, so it needn't be nearer the real one than the gap without."], "caution": "Some of these results are doubtful; see the notes after them.", "values": {"host_band_gap_eV": 1.1, "stable_charges": [1, 0], "transition_levels": [{"charges": "+1/0", "above_valence_band_eV": 1.09, "below_conduction_band_eV": 0.01, "kind": "shallow donor"}]}, "structure": {"cell": {"a": 4.338, "c": 6.129}, "sites": [["Ga", "1a", 0, 0, 0], ["Al", "1c", 0.5, 0.5, 0.5], ["Sb", "2g", 0, 0.5, 0.2487]], "relaxed_in": "r²SCAN+rVV10", "starting_structure": "an ordered model of a disordered alloy, made by putting other elements into a structure from the Materials Project or the Crystallography Open Database and relaxing it with the learned potential PET-OMat"}, "ground_state": {"method": "r²SCAN+rVV10", "program": "our DFT code", "energy_above_hull_meV_per_atom": 4, "magnetic_order": "none"}, "notes_on_the_results": {"notes": ["VASP then relaxed the perfect cell and five of the defect's structures in HSE06, on the same lattice but without dispersion forces. The perfect cell's atoms moved by up to 0.01 Å, which gained 0.00 eV, and the defect's structures were given the same moves beforehand. The valence-band top is the perfect cell's highest level, moved by r²SCAN's step from its k-point to the true top, and the gap of 1.1 eV is HSE06's by our DFT code. These values leave out spin–orbit coupling, which narrows the ground state's gap by 0.21 eV.", "With r²SCAN+rVV10, VASP also ran the states that are stable or nearly so in a larger supercell, of 96 atoms whose images lie 15.0 Å apart, but at a charge of 0, a carrier that was held in the first cell didn't stay localised there. So they all keep the first cell's energies, of which that state's is less sure than usual.", "As the Fermi level rises through the gap, the defect's charge goes from +1 to 0. (+1/0) is shallow: no deeper state of its electron was found, and a hydrogen-like model with a calculated band mass of 0.14 free-electron masses binds it by roughly 0.01 eV. No negative state was found to be stable in the gap (though the crossing (+1/−1) lies only 0.34 eV inside the conduction band).", "Counting from the valence-band top, the study from r²SCAN+rVV10's energies, in the same gap, has (+1/0) shallow, about 0.01 eV from the conduction-band bottom by a hydrogen-like model.", "At a charge of +1, it has 4 Sb at 2.61 Å, where Al had 4 Sb at 2.66 Å.", "At a charge of −1 it can rearrange, but the best such structure that was found misses being stable by 0.70 eV where it comes nearest: it has 3 Sb at 2.62 Å and 1 Al at 3.02 Å, where Al had 4 Sb at 2.66 Å, and lies 1.7 Å off the site.", "The defect's own relaxation in HSE06 gained 0.00 eV at +1, 0.00 eV at 0, 0.02 eV at −1, 0.02 eV at −2 and 0.02 eV at −3.", "Another form of this crystal is 1 meV per atom lower, so this one may be unstable to a distortion that this supercell can't hold."]}, "run_times": {"this_property": ["Our DFT code, r²SCAN single point, 2 runs (4 atoms): 5 s (72 k-points) and 13 s (360 k-points) on 4 vCPUs.", "Our DFT code, r²SCAN single point with band energies, 5 runs (4 atoms, 245 k-points): from 7 s (bands at 7 k-points) to 17 s (bands at 100 k-points) on 4 vCPUs, summing to 53 s.", "Our DFT code, HSE06 single point with band energies (4 atoms, 108 k-points, bands at 2 k-points): 31 s on 16 vCPUs (Intel Xeon).", "Our DFT code, r²SCAN DFPT Γ-point phonons, permittivity and Born charges with their ground state (4 atoms, 245 k-points, 1,568-point k-mesh for the density and further k-points of its own for the field's response): 66 s on 16 vCPUs (Intel Xeon).", "pydefect, finite-size charge corrections, 23 runs: 1 to 3 s each on 4 vCPUs, summing to 47 s.", "Its runs, timed or not, include those on the perfect crystal, and the semilocal search for the defect's structures."]}}